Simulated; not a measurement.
{"formula": "Ag2InGaTe2Se2", "space_group": "C2", "property": "surface energy and band edges", "of": {"face": "(2 0 -1)", "terminations": ["AgInTe2, with AgGaSe2 at 2.21 Å beneath it as cut", "AgGaSe2, with AgInTe2 at 2.21 Å beneath it as cut"]}, "method": {"name": "r²SCAN+rVV10 on a slab, with HSE06 for the band edges that are marked so", "program": "dft", "known_error": "In our tests on ten faces, ionisation energies were on average 0.4 eV off in HSE06 and 0.8 in r²SCAN, and up to 1.1 and 1.7 too low (MgO), and seven faces' affinities 0.3 and 0.4 eV off on average, and up to 0.9 and 1.2; the surface energy is untested."}, "notes": ["The cut breaks 1.9 Ag–Se (2.64 Å), 1.9 Ag–Te (2.76 Å), 1.9 Ga–Te (2.61 Å) and 1.9 In–Se (2.62 Å) bonds per nm², for the two new faces together.", "The slab's two sides differ, so its energy and stress are their means, and any pair of numbers is in the order of the terminations.", "The slab is bare and stoichiometric. A learned potential (PET-OMat) chose its cut and starting positions, from which r²SCAN+rVV10 relaxed it, with its middle held. A reconstruction may have been missed.", "The remaining notes are on the crystal's structure and ground state.", "r²SCAN+rVV10 puts Cu's and Ag's filled d levels too high, so such a compound's gap is typically 0.6 to 1.1 eV too narrow, and can close.", "With spin–orbit coupling a gap in r²SCAN+rVV10 is usually too narrow, so it needn't be nearer the real one than the gap without."], "caution": "Some of these results are doubtful; see the notes after them.", "values": {"mean_surface_energy_J_per_m2": 0.42, "ionisation_energy_eV": [5.41, 5.54], "electron_affinity_eV": [4.76, 4.9], "ionisation_energy_hse06_eV": [5.72, 5.84], "electron_affinity_hse06_eV": [4.57, 4.69], "mean_tensile_surface_stress_averaged_over_directions_N_per_m": 0.6, "outer_atoms_move_out_from_slab_middle_A": [{"Te": {"least": 0.05, "greatest": 0.59}, "Ag": -0.74, "In": -0.69}, {"Se": {"least": -0.04, "greatest": 0.36}, "Ag": -0.61, "Ga": -0.55}]}, "structure": {"cell": {"a": 8.83, "b": 11.851, "c": 6.151, "beta": 134.28}, "sites": [["Ag", "2a", 0, 0, 0], ["Ag", "2b", 0, 0.7795, 0.5], ["In", "2a", 0, 0.5123, 0], ["Ga", "2b", 0, 0.2735, 0.5], ["Te", "4c", 0.2356, 0.1477, 0.4864], ["Se", "4c", 0.225, 0.3864, 0.9617]], "relaxed_in": "r²SCAN+rVV10", "starting_structure": "a calculated one from the Materials Project", "slab": {"atoms": 40, "thickness_A": 22.1, "surface_cell": {"a": 7.38, "b": 7.38, "gamma": 106.7}}}, "ground_state": {"method": "r²SCAN+rVV10", "program": "dft", "energy_above_hull_meV_per_atom": 24, "magnetic_order": "none"}, "notes_on_the_results": {"notes": ["Relaxing moves Ag atoms by up to 1.0 Å, so the values are of a face that has rearranged, and may no longer end as it was cut.", "The values leave out spin–orbit coupling, which takes the crystal's gap from 0.65 to 0.51 eV, and can move both band edges."]}, "run_times": {"this_property": ["The learned potential PET-OMat, first guess at the structure, which DFT may not use (8 atoms): 6 s on 4 vCPUs (Intel Xeon).", "The learned potential PET-OMat, screening and relaxations of candidate slabs, 3 runs (at most 128 atoms): from 30 s (1 face) to 5.4 min (14 faces) on 16 vCPUs (AMD EPYC), summing to 7.0 min.", "r²SCAN+rVV10 single point, 12 runs: from 20 s (8 atoms, 128 k-points) to 5.8 min (32 atoms, 20 k-points, cell with vacuum) on 4 vCPUs, summing to 24 min.", "r²SCAN+rVV10 single point, 2 runs (32 atoms, 20 k-points, cell with vacuum): 43 to 49 s each on 16 vCPUs (AMD EPYC).", "r²SCAN+rVV10 relaxation in a fixed cell, 2 runs (24 atoms, cell with vacuum, 7 steps): 86 s (9 k-points) and 1.8 min (12 k-points) on 4 vCPUs.", "r²SCAN+rVV10 relaxation in a fixed cell, 2 runs (12 k-points, cell with vacuum): 5 s (24 atoms, 6 steps) and 6 s (32 atoms, 7 steps) on one H100 GPU.", "r²SCAN+rVV10 relaxation in a fixed cell, 2 runs (24 atoms, 12 k-points, cell with vacuum, 6 steps): 54 to 64 s each on 16 vCPUs.", "r²SCAN+rVV10 single point with band energies (32 atoms, 20 k-points, bands at 20 k-points, cell with vacuum): 55 s on 16 vCPUs (AMD EPYC).", "r²SCAN+rVV10 single point with band energies (8 atoms, 75 k-points, bands at 1 k-point): 7 s on 4 vCPUs (AMD EPYC 9R45).", "HSE06 single point with band energies (8 atoms, 75 k-points, bands at 3 k-points): 24 s on 16 vCPUs (AMD EPYC).", "r²SCAN+rVV10 single point, 9 runs (cell with vacuum): from 14 s (24 atoms, 9 k-points) to 89 s (40 atoms, 16 k-points) on 16 vCPUs, summing to 5.2 min.", "HSE06 single point, 5 runs (24 atoms, 9 k-points, cell with vacuum): 48 s to 3.5 min each on 16 vCPUs, summing to 8.8 min.", "r²SCAN+rVV10 relaxation in a fixed cell, 4 runs (cell with vacuum): from 36 s (32 atoms, 12 k-points, 5 steps) to 93 s (32 atoms, 12 k-points, 6 steps) on 16 vCPUs, summing to 4.5 min.", "r²SCAN+rVV10 single point with band energies, 4 runs (bands at 20 k-points, cell with vacuum): from 75 s (32 atoms, 20 k-points) to 2.4 min (40 atoms, 16 k-points) on 16 vCPUs, summing to 7.5 min.", "Together these used 12 vCPU-hours and 11 s of an H100.", "These runs were for 5 cuts of its faces together."]}}